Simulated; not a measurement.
{"formula": "HfMn6GaGe5", "space_group": "P6mm", "property": "magnetic moments under pressure", "method": {"name": "r²SCAN, from cells of slightly less and more volume with the shape and atoms relaxed, at 0 K", "program": "dft", "known_error": "In our tests of r²SCAN on three strongly magnetic metals, the net moment's fall with pressure was within 12% of the measured one in two of them, but three times too small in YFe₂, and in 29 crystals whose d ln m/d ln V was 1 or more, another meta-GGA found no magnetic order in half, and typically differed by a factor of two in the rest."}, "notes": ["r²SCAN can give V, Cr or Mn moments that are too large, or that the real metal lacks, and may then make it far too soft. In one test, on ten metals in which a third or more of the atoms were of those elements and had at least 1 μB, three bulk moduli were 24 to 43% below the measured ones, and the rest within 18%.", "The values leave out spin–orbit coupling.", "The remaining notes are on the crystal's structure and ground state.", "r²SCAN can give a metal moments that are too large, or that the real one lacks, and can choose the wrong order."], "structure": {"cell": {"a": 5.118, "c": 8.096}, "sites": [["Hf", "1a", 0, 0, 0], ["Mn", "3c", 0.5, 0, 0.2409], ["Mn", "3c", 0.5, 0, 0.7448], ["Ga", "1a", 0, 0, 0.3407], ["Ge", "1a", 0, 0, 0.6602], ["Ge", "2b", "1/3", "2/3", 0.4907], ["Ge", "2b", "1/3", "2/3", 0.9936]], "relaxed_in": "r²SCAN", "starting_structure": "a calculated one, made by putting other elements into a structure from the Materials Project or the Crystallography Open Database and relaxing it with the learned potential PET-OMat"}, "values": {"log_moment_slope_with_log_volume": 1.02, "hydrostatic_bulk_modulus_GPa": 143}, "ground_state": {"method": "r²SCAN", "program": "dft", "energy_above_hull_meV_per_atom": 30, "magnetic_order": "antiferromagnetic"}, "notes_on_the_results": {"notes": ["With 2% less and more volume (steps of 0.02 in ln V), and the shape and atoms relaxed, in the same magnetic order, the pressure changes by +3.02 and −2.72 GPa, which is a bulk modulus of 143 GPa. Each 1% of volume changes a by 0.35% and c by 0.31%.", "The integral of the spin density's size, which is 1.29 μB per atom, changes by −2.02% when squeezed and by +2.08% when stretched, so d ln m/d ln V is 1.02."]}, "run_times": {"this_property": ["r²SCAN relaxation in a fixed cell, 5 runs (26 atoms, 300 k-points, spin-polarised): from 47 s to 1.7 min (both of those: 2 steps) on 16 vCPUs (Intel Xeon), summing to 6.5 min."]}}